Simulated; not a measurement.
{"formula": "RbBiHgF6", "space_group": "P312", "property": "electric field gradients and quadrupole couplings", "method": {"name": "r²SCAN", "program": "dft", "known_error": "These runs use's own PAW data, which differ from the ground state's."}, "notes": ["Spin–orbit coupling is left out, which can move the gradients at and beside Bi and Hg. In our tests it moved some heavy elements' by next to nothing, and Bi's in Bi₂Se₃ by over half.", "We haven't compared a gradient at Hg with measurement, so the known error doesn't cover it.", "The remaining notes are on the crystal's structure and ground state.", "Without spin–orbit coupling, the gap in r²SCAN of a compound of Pb, Bi or Po can be far wider than the real one, as it is in PbTe and Bi₂Te₃.", "With spin–orbit coupling a gap in r²SCAN is usually too narrow, so it needn't be nearer the real one than the gap without."], "structure": {"cell": {"a": 6.251, "c": 5.611}, "sites": [["Rb", "1a", 0, 0, 0], ["Bi", "1d", "1/3", "2/3", 0.5], ["Hg", "1f", "2/3", "1/3", 0.5], ["F", "6l", 0.0061, 0.376, 0.7088]], "relaxed_in": "r²SCAN", "starting_structure": "a calculated one from the Alexandria database"}, "values": {"sites": {"Rb": {"Vzz_1e21_V_per_m2": 0.39, "asymmetry": 0.0, "isotope": "87Rb", "quadrupole_coupling_size_MHz": 1.27, "highest_NQR_line_MHz": 0.637}, "Bi": {"Vzz_1e21_V_per_m2": 11.7, "asymmetry": 0.0, "Vzz_axis": "along c", "isotope": "209Bi", "quadrupole_coupling_size_MHz": 120, "highest_NQR_line_MHz": 20.0}, "Hg": {"Vzz_1e21_V_per_m2": 10.5, "asymmetry": 0.0, "isotope": "201Hg", "quadrupole_coupling_size_MHz": 98.0, "highest_NQR_line_MHz": 49.0}, "F": {"Vzz_1e21_V_per_m2": 6.21, "asymmetry": 0.79}}}, "ground_state": {"method": "r²SCAN", "program": "dft", "energy_above_hull_meV_per_atom": 79, "magnetic_order": "none"}, "notes_on_the_results": {"notes": ["The gradients are for atoms at rest. Vzz is the tensor's principal value of largest size. A coupling is the size of eQVzz/h, for the isotope's tabulated quadrupole moment Q (Stone, IAEA, INDC(NDS)-0833, 2021, and for Bi arXiv:2503.19488).", "By Löwdin's projections in the DFT code, Bi's p orbital along the axis of Vzz holds 0.40 electrons, and the two across it 0.43 each on average. These counts move charge from anions to cations, so they compare only between sites with like neighbours, and to about 0.03 electron. In our tests an imbalance of under 0.2 electron followed the gradient poorly."]}, "run_times": {"this_property": ["r²SCAN single point with electric field gradients (9 atoms, 252 k-points): 31 s on 4 vCPUs (Intel Xeon).", "r²SCAN single point (9 atoms, 252 k-points): 27 s on 4 vCPUs (Intel Xeon).", "Together these used 3.9 vCPU-minutes."]}}